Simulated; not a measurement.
{"formula": "IrNb4S8", "space_group": "P6_3/mmc", "property": "optical response and colour of a metal", "method": {"name": "r²SCAN", "program": "dft", "known_error": "In our tests on 21 metals, its reflectance near 633 nm missed the measured one by 4 percentage points in the median, but by 19 to 28 in copper, TiN and AuAl₂, and in an earlier test by 38 in VN."}, "notes": ["The spectrum is that of independent particles, without local fields or spin–orbit coupling. The free electrons' damping isn't calculated, but taken as 0.1 eV. The transitions between bands are smeared by 0.1 eV, and their lifetimes, which would smooth peaks and dips, are left out.", "A reflectance is a flat surface's at normal incidence, and the colour is that of its mirror reflection in daylight. They and ε are means over polarisations. The film is free-standing and has that mean ε, and the sunlight is AM1.5G. The sphere is far smaller than the wavelength, and a value for a range is a mean over photon energy. The dip is the lowest clear local minimum from 390 to 750 nm, and its place is only rough.", "The lowest plasmon is taken as the first energy at which ε₁ rises through zero with an ε₂ under 2, or under 5 if that zero is sharp. The strongest peak of energy loss can lie far higher. Over 8 eV ε₁ often grazes zero, so the plasmon can be many eV wide, and another zero could have counted. Its energy hasn't been tested against measurement."], "structure": {"cell": {"a": 6.68, "c": 11.958}, "sites": [["Ir", "2a", 0, 0, 0], ["Nb", "2b", 0, 0, 0.25], ["Nb", "6h", 0.4915, 0.983, 0.25], ["S", "4f", "1/3", "2/3", 0.1148], ["S", "12k", 0.1663, 0.3326, 0.6202]], "relaxed_in": "r²SCAN", "starting_structure": "a guess, made by putting other elements into another crystal's structure, and relaxing or resizing it with learned potentials"}, "values": {"unscreened_plasma_energy_of_free_electrons_eV": 1.73, "least_unscreened_plasma_energy_over_polarisations_eV": 1.64, "polarisation_of_plasmon_and_onset": "none, as they are those of the mean ε", "lowest_plasmon_eV": 22.01, "interband_onset_eV": null, "reflectance_percent": {"450 nm": 39, "550 nm": 41, "633 nm": 37, "650 nm": 37}, "permittivity_at_633_nm": {"ε1": 12, "ε2": 8.9}, "dip_in_reflectance": {"wavelength_nm": 720, "reflectance_percent": 34}, "interband_ε2": {"0.5 eV": 21, "0.75 eV": 17, "1 eV": 12, "1.25 eV": 7.6, "1.5 eV": 12, "2 eV": 8.7, "3 eV": 11, "5 eV": 11}, "colour_CIELAB": {"L*": 69, "a*": -3, "b*": 1, "C*": 3}, "sunlight_absorbed_by_an_opaque_piece_percent": 61, "daylight_through_a_10_nm_film_percent": 34, "width_of_hyperbolic_range_eV": 0.0, "absorption_of_a_small_sphere_in_water_um2_per_um3": {"400 to 700 nm": 9.2, "700 to 1350 nm": 4.9}, "mean_interband_ε2_from_800_to_2500_nm": 13}, "ground_state": {"method": "r²SCAN", "program": "dft", "energy_above_hull_meV_per_atom": 0, "magnetic_order": "none"}, "notes_on_the_results": {"notes": ["The free electrons' plasma energy is 1.73 eV (1.8 across c and 1.6 along c). The mean ε₁ first rises through zero at 0.28 eV, but with an ε₂ of 16 that is too damped to count as a plasmon. The lowest zero that is sharp, or has little loss, is the plasmon at 22.01 eV.", "Up to 8 eV, the mean ε₂ of the transitions between bands has local peaks of 20 at 0.6 eV, 12 at 1.4 eV, 13 at 2.4 eV and 11 at 4.9 eV. It is already over 1 at 0.3 eV, the lowest energy that is looked at, so no onset is given. A clear window, in which it stays under 1 just above the plasmon, is looked for only where the plasmon lies under 5 eV.", "At 633 nm, depending on the polarisation, it reflects 38% across c and 35% along c, a contrast of 3 points.", "Between 0.5 and 5 eV, a small sphere of it in water absorbs with its most prominent peak at 1.64 eV, where its cross-section for each volume is 6.8 μm² per μm³ and ε is 2.6 + 10i for the polarisation that absorbs most. By 5 eV that cross-section has risen further, to 33. The sphere's plasmon needs ε₁ near −3.5 and a small ε₂.", "From 6.18 eV to 6.77 eV, ε₁ is negative for one polarisation and positive for another. But to count as hyperbolic it has to be larger in size than ε₂ in both, and no such range is 0.05 eV wide. Within that stretch it comes nearest at 6.68 eV, where ε is 0.30 + 8.0i across c and −0.60 + 9.2i along c."]}, "run_times": {"this_property": ["r²SCAN single point with independent-particle optics (26 atoms, 196 k-points, 303 bands, k·p interpolation between the k-points): 64 s on 16 vCPUs (AMD EPYC)."]}}